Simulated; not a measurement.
{"formula": "Sr2Fe2O5", "space_group": "Fmmm", "property": "effective masses", "method": {"name": "r²SCAN+U without spin–orbit coupling or phonons, as the bare bands' conductivity masses, averaged over each edge's carriers at 300 K", "program": "The DFT code and BoltzTraP2 26.3.1", "known_error": "We have no test on magnets, whose masses depend strongly on the functional and the U."}, "notes": ["A carrier's mass is the harmonic mean over directions.", "The distance to the next band is the least at one k-point, among the states within 0.1 eV of the edge.", "The moments are held in their order, which a real crystal may have lost at 300 K. Another order, even of nearly the same energy, can halve or double a heavy mass.", "Values are capped at 50 mₑ. A heavier mass is only rough, and the interpolation's noise can make it far too light.", "These masses can depend strongly on the U, and with the same U two codes differed by a quarter in one of our tests. Real carriers in such a crystal may hop as small polarons, which are left out.", "The remaining notes are on the crystal's structure and ground state.", "In our tests on oxides, the gap in r²SCAN with a U missed measured ones by 0.5 eV on average, and was about as often too wide as too narrow.", "r²SCAN+U can choose the wrong magnetic order, or give one to a crystal that really has none."], "structure": {"cell": {"a": 7.83, "b": 8.007, "c": 15.724}, "sites": [["Sr", "16m", 0, 0.2345, 0.143], ["Fe", "8d", 0.25, 0, 0.25], ["Fe", "8g", 0.3198, 0, 0], ["O", "8f", 0.25, 0.25, 0.25], ["O", "8h", 0, 0.3341, 0], ["O", "8i", 0, 0, 0.2581], ["O", "16n", 0.2274, 0, 0.1095]], "relaxed_in": "r²SCAN+U (U = 2.5 eV on Fe)", "starting_structure": "a calculated one from the Materials Project"}, "values": {"electron_mass_mₑ": 2.2, "electron_masses_by_direction_mₑ": {"along c": 1.5, "along a": 2.4, "along b": 3.5}, "electron_density_of_states_mass_mₑ": 1.9, "effective_density_of_conduction_states_at_300_K_per_cm3": 6.5e+19, "distance_to_the_next_conduction_band_of_its_spin_eV": 0.01, "hole_mass_mₑ": 0.74, "hole_masses_by_direction_mₑ": {"along b": 0.48, "along a": 0.5, "along c": "over 50"}, "hole_density_of_states_mass_mₑ": 2.6, "effective_density_of_valence_states_at_300_K_per_cm3": 1.1e+20, "distance_to_the_next_valence_band_of_its_spin_eV": 0.0}, "ground_state": {"method": "r²SCAN+U", "program": "dft", "energy_above_hull_meV_per_atom": 27, "magnetic_order": "antiferromagnetic"}, "notes_on_the_results": {"notes": ["Holes: 0.48 mₑ along b, 0.50 along a and 160 along c, with a harmonic mean of 0.74. Their density-of-states mass, with all bands and valleys, is 2.63 mₑ. At the edge's own wavevector, the next band of its spin lies 0.01 eV lower. Among the states within 0.1 eV of the edge, that vertical distance falls to zero.", "The magnetic cell is twice as large as the crystal's primitive cell. That folds the bands, so the next band can be the same one, brought from another wavevector.", "The remaining notes are on the crystal's structure and ground state.", "The crystal's relaxation began in space group C2/m with 18 atoms in the primitive cell, and ended within 0.03 Å of the higher symmetry of space group Fmmm.", "The crystal lies 27 meV per atom above another structure of this formula, one from the Materials Project in space group Pbcm."]}, "run_times": {"this_property": ["r²SCAN+U single point with band energies, 7 runs (36 atoms, 100 k-points, spin-polarised): from 44 s (bands at 34 k-points) to 2.3 min (bands at 160 k-points) on 16 vCPUs (AMD EPYC), summing to 13 min.", "BoltzTraP2, band interpolation and Boltzmann transport (36 atoms, 24 bands, 395 irreducible k-points): 6 s on 4 vCPUs (AMD EPYC).", "Together these used 3.5 vCPU-hours."]}}